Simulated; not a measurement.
{"formula": "Mg3In2Cl8", "space_group": "C2/m", "property": "spin–orbit splittings at the band edges", "method": {"name": "r²SCAN with spin–orbit coupling", "program": "dft", "known_error": "In our tests on 11 semiconductors with no atom heavier than tellurium, r²SCAN's split-off energies were typically 5% under the measured ones (in Carrier and Wei, arXiv:cond-mat/0403409), while its gaps are usually too narrow, and its spin splittings have had only one test against measurement (Sakano et al., arXiv:1205.3005)."}, "notes": ["The bands, and so the gap, were made self-consistent with spin–orbit coupling, with no atom moved.", "The crystal has an inversion, which with time reversal keeps every level twofold, so no band's spins are split.", "Coordinates of k are in the reciprocal axes of the conventional cell.", "The remaining notes are on the crystal's structure and ground state.", "The gap of a halide in r²SCAN+rVV10 is typically 25 to 35% too narrow, by our tests."], "values": {"r²SCAN_gap_without_the_coupling_eV": 3.79, "r²SCAN_gap_with_the_coupling_eV": 3.77, "valence_top_at": "near k = (1, 0.08, 0)", "conduction_bottom_at": "near k = (0.75, 0.33, −0.4)", "valence_spin_splitting_meV": 0, "valence_spin_splitting_coefficient_α_eV_Å": 0, "conduction_spin_splitting_meV": 0, "conduction_spin_splitting_coefficient_α_eV_Å": 0}, "structure": {"cell": {"a": 15.491, "b": 7.372, "c": 6.389, "beta": 106.87}, "sites": [["Mg", "2a", 0, 0, 0], ["Mg", "4h", 0, 0.2567, 0.5], ["In", "4i", 0.2787, 0, 0.8439], ["Cl", "4i", 0.0927, 0, 0.3962], ["Cl", "4i", 0.399, 0, 0.5586], ["Cl", "8j", 0.0915, 0.2362, 0.8895]], "relaxed_in": "r²SCAN+rVV10", "starting_structure": "a calculated one from the Alexandria database"}, "ground_state": {"method": "r²SCAN+rVV10", "program": "dft", "energy_above_hull_meV_per_atom": 38, "magnetic_order": "none"}, "notes_on_the_results": {"notes": ["Without the coupling, neither edge is a threefold level that lies clear of the other bands, so no split-off energy is given."]}, "run_times": {"this_property": ["r²SCAN single point, 2 runs (13 atoms): 13 s (30 k-points) and 18 s (120 k-points) on 4 vCPUs (Intel Xeon).", "r²SCAN single point with band energies, 3 runs (13 atoms, 30 k-points): from 7 s (bands at 62 k-points) to 20 s (bands at 43 k-points) on 16 vCPUs (Intel Xeon), summing to 38 s.", "r²SCAN single point with band energies (13 atoms, 30 k-points, bands at 15 k-points): 10 s on 4 vCPUs (Intel Xeon).", "r²SCAN+SOC single point with band energies (13 atoms, 30 k-points, with a search for the band edges over many further k-points): 23 s on 16 vCPUs (Intel Xeon).", "Together these used 19 vCPU-minutes."]}}